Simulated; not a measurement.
{"formula": "Cu2HgSiSe4", "space_group": "I-42m", "property": "infrared spectrum", "method": {"name": "r²SCAN, from the harmonic vibrations at Γ and the Born charges", "program": "dft", "known_error": "In our tests of r²SCAN on 200 measured infrared and Raman lines of 41 crystals, half of the frequencies were within 1.6% and nine in ten within 7%, soft ones worst, but no intensity was compared with a measurement."}, "notes": ["By symmetry, the optical modes are 2A1 + 2B1, seen in Raman spectra alone; 4B2 + 6E, seen in both Raman and infrared spectra; and A2, seen in neither.", "The lines are at their harmonic, transverse frequencies. Stability away from Γ wasn't calculated. Only some are described one by one, mostly the strongest. Intensities are areas, averaged over directions and for a mole of the formula as it's written. A relative one has the largest as 100. Brackets give the direction of the field that is absorbed. Only the main shares of the kinetic energy are given. A line with no motion named may still stretch bonds.", "The remaining notes are on the crystal's structure and ground state.", "The ground state's two gaps alone don't show whether spin–orbit coupling has inverted the bands.", "r²SCAN puts Cu's and Ag's filled d levels too high, so such a compound's gap is typically 0.6 to 1.1 eV too narrow, and can close."], "caution": "Some of these results are doubtful; see the notes after them.", "values": {"infrared_active_lines": 10, "strongest_line_cm-1": null}, "structure": {"cell": {"a": 5.754, "c": 10.881}, "sites": [["Cu", "4d", 0, 0.5, 0.25], ["Hg", "2a", 0, 0, 0], ["Si", "2b", 0, 0, 0.5], ["Se", "8i", 0.2211, 0.2211, 0.3674]], "relaxed_in": "r²SCAN", "starting_structure": "a calculated one from the Alexandria database"}, "ground_state": {"method": "r²SCAN", "program": "dft", "energy_above_hull_meV_per_atom": 0, "magnetic_order": "none"}, "notes_on_the_results": {"notes": ["In r²SCAN the least direct gap is only 0.23 eV, which is too small for us to rely on the response to a field. The response to a field didn't converge with the k-points. The DFT code puts the error of ε∞ at 5.9. So the spectrum's numbers are only as calculated, and none but the number of lines counts as a value.", "Of the other modes, the infrared spectrum allows those at 50 and 176 cm⁻¹, and forbids those at 65, 170, 171, 198 and 211 cm⁻¹.", "The Born charges, as means over directions and each element's atoms, are 1.05 for Cu, 2.93 for Hg, 2.66 for Si and −1.92 for Se.", "The highest longitudinal wave lies at 411 cm⁻¹.", "Spin–orbit coupling may invert the bands, and these values, which leave it out, could then be far off."]}, "run_times": {"this_property": ["r²SCAN DFPT Γ-point phonons, permittivity and Born charges with their ground state (8 atoms, 200 k-points, 800-point k-mesh for the field's response in a reduced basis): 15 min on 16 vCPUs (AMD EPYC).", "r²SCAN DFPT permittivity and Born charges with their ground state (8 atoms, 864 k-points, 1,728-point k-mesh for the field's response in a reduced basis): 14 min on 16 vCPUs (AMD EPYC).", "Together these used 7.7 vCPU-hours."]}}